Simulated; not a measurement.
{"formula": "LaYPd2In4", "space_group": "Amm2", "property": "plasma frequency and Fermi velocity", "method": {"name": "r²SCAN", "program": "The DFT code and BoltzTraP2 26.3.1", "known_error": "In our tests on 28 metals, its plasma frequencies missed the measured ones by 13% in the median and were mostly too high, most of all in the magnets Fe and FeSn, at 1.7 and 2.6 times the measured."}, "notes": ["BoltzTraP2 interpolated the bands from 505 irreducible k-points. The sums over the Fermi surface are at 300 K, without spin–orbit coupling. The plasma frequency is Drude's, unscreened. All electrons are taken to have one mean free path λ, which isn't calculated. Correlations that make electrons heavier are left out."], "values": {"plasma_frequency_eV": 3.34, "rms_fermi_velocity_1e5_m_per_s": 4.04, "resistivity_times_mean_free_path_1e-16_ohm_m2": 19.9, "lowest_plasma_frequency_eV": 2.84, "highest_plasma_frequency_eV": 3.62, "resistivity_times_mean_free_path_along_best_axis_1e-16_ohm_m2": 17.9, "resistivity_times_mean_free_path_along_worst_axis_1e-16_ohm_m2": 24.8}, "structure": {"cell": {"a": 7.476, "b": 4.601, "c": 10.672}, "sites": [["La", "2a", 0, 0, 0], ["Y", "2b", 0.5, 0, 0.1509], ["Pd", "2a", 0, 0, 0.2814], ["Pd", "2b", 0.5, 0, 0.8685], ["In", "4c", 0.2048, 0, 0.712], ["In", "4c", 0.3044, 0, 0.4345]], "relaxed_in": "r²SCAN", "starting_structure": "a calculated one from the Open Quantum Materials Database"}, "ground_state": {"method": "r²SCAN", "program": "dft", "energy_above_hull_meV_per_atom": 15, "magnetic_order": "none"}, "notes_on_the_results": {"notes": ["The plasma frequency is 3.62 eV along b, 3.50 along c and 2.84 along a, with a root mean square of 3.34. On their own k-mesh, these sums have 0.60 states per eV and atom at the Fermi level.", "The resistivity times λ is 17.9 × 10⁻¹⁶ Ω m² along b, 18.3 along c and 24.8 along a, with a harmonic mean of 19.9."]}, "run_times": {"this_property": ["r²SCAN single point with band energies (8 atoms, 240 k-points, bands at 90 k-points): 27 s on 4 vCPUs (AMD EPYC).", "r²SCAN single point with band energies, 4 runs (8 atoms, 240 k-points): from 17 s (bands at 201 k-points) to 27 s (bands at 320 k-points) on 16 vCPUs (AMD EPYC), summing to 92 s.", "BoltzTraP2, band interpolation and Boltzmann transport, 3 runs (8 atoms, 6 bands): from 5 s (90 irreducible k-points) to 8 s (201 irreducible k-points) on 4 vCPUs (AMD EPYC), summing to 20 s.", "Together these used 28 vCPU-minutes."]}}